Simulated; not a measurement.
{"material": "amorphous Hf₀.₆Si₀.₄O₁.₂₂N₀.₅₂ on monolayer WSe₂", "family": "amorphous insulators on monolayer channels", "design": {"channel": "WSe2", "host": "Hf", "guest": "Si", "share": 0.4, "nitrogen": 0.3}, "what": "one periodic stack of amorphous Hf₀.₆Si₀.₄O₁.₂₂N₀.₅₂ and monolayer WSe₂, with two interfaces", "formula": "Hf29W12H8N26O61Se24Si19", "method": "A stack is periodic, with one perfect trigonal prismatic sheet of 12 formula units between the two faces of a film of the insulator. The film was melted and quenched alone by the learned potential PET-MAD, with every mass set to 25 u, and four hydrogens on each face, which extra anions balance (two H₂O in an oxide). Restraints kept it within 21 Å, the anions apart, and each hydrogen on an anion near its face. That potential, with D3's dispersion, laid the sheet on the film and set the stack's height. Then r²SCAN+rVV10 relaxed its atoms for up to about eight steps at Γ, and r²SCAN at one other k-point lined up the sheet and the film's middle by the potentials at their atoms. The insulator's edges are medians over 6 cells of the glass alone, which PET-MAD quenched and r²SCAN relaxed. They are from PBE0 with 1/ε∞ of exact exchange, in one snapshot of PET-MAD's zero-point and 300 K vibrations. The sheet is cut from the 2H crystal, as r²SCAN+rVV10 relaxes that. Its edges are the free sheet's in HSE06, each moved as spin–orbit coupling moves r²SCAN's. The code is our DFT code, but for the crystal, the spin–orbit shifts and the glass's ε∞, which are VASP's.", "check_against_measurements": {"summary": "This method failed its check, against 20 barriers for holes by photoemission on MoS₂ and WS₂ of one or more layers. A change of insulator was 1.31 eV off (root mean square), where 0.5 was allowed and predicting no change gives 1.28. The values were 1.0 eV off, and the worst, one each of TiO₂ and ZnO, 2.5 eV. Three changes of channel on silica were 0.95 eV off, against 0.57. Six conduction edges by internal photoemission were from 0.4 eV too low to 1.4 eV too high. These figures are from before hydrogen was tethered to the anions in the melt. The channel's gap, which the barrier for electrons subtracts, is unchecked, as are the density, the permittivity and the bonds.", "properties": {}}, "caveats": ["The barriers rest on the dipoles of the film's faces, which the potential and the assumed amount of hydrogen set, and the standard errors leave that out. The potential feels no long-range field, and nothing keeps a film unpolarised. So a stack's barriers are for the film's middle, between faces whose own can differ by 2 eV. An insulator that is grown on a sheet may meet it quite differently, and its screening of the sheet's gap isn't included.", "A stack has a gap if r²SCAN gives it over 0.3 eV at its one k-point. The others are averaged in, and the mean is unsound if they are the majority.", "By our own rule, a cell is partly crystallised if its cations' strongest Bragg peak is over half a perfect crystal's. Glassy ones have 0.15 to 0.4 of it, and some lie between.", "The hybrid's gaps of these glasses can miss those of real films by about 2 eV either way. Silica's is 9.9 eV against a measured 8.9 (Afanas'ev and Stesmans, 2000).", "The quick quench leaves defects in some films, such as molecules of water, or silicon with under four anions."], "this_stack": {"electron_barrier_ev": 1.597, "hole_barrier_ev": 1.81, "r2scan_gap_at_one_k_point_ev": 2.092}, "mean_of_all_stacks": {"electron_barrier_ev": 1.407, "hole_barrier_ev": 1.985, "percent_with_a_gap": 100.0}, "partly_crystallised": false, "strongest_bragg_peak_of_the_cations": 0.197, "closest_pair_across_without_hydrogen": {"atoms": "Se–O", "angstrom": 2.77}, "hydrogens_on_no_anion": 0, "quench_ps": 13.8, "structure_from_learned_potential": {"lattice_angstrom": [[11.424, 0.0, 0.0], [-5.712, 9.894, 0.0], [0.0, 0.0, 24.756]], "sites_fractional": [["W", 0.1555, 0.671, 0.0627], ["Se", 0.8221, 0.3378, 0.9943], ["Se", 0.8197, 0.3379, 0.1274], ["W", 0.3228, 0.0036, 0.0628], ["Se", 0.99, 0.6716, 0.9949], ["Se", 0.9883, 0.6701, 0.1298], ["W", 0.155, 0.1706, 0.0627], ["Se", 0.8225, 0.8373, 0.9952], ["Se", 0.8228, 0.8383, 0.13], ["W", 0.3225, 0.5053, 0.0629], ["Se", 0.9895, 0.1706, 0.9949], ["Se", 0.989, 0.1714, 0.1293], ["W", 0.489, 0.8381, 0.0632], ["Se", 0.1563, 0.5046, 0.9954], ["Se", 0.1541, 0.5029, 0.1296], ["W", 0.4899, 0.3381, 0.0625], ["Se", 0.156, 0.0041, 0.9964], ["Se", 0.1555, 0.0039, 0.1299], ["W", 0.6564, 0.6717, 0.0627], ["Se", 0.3223, 0.3379, 0.9964], ["Se", 0.3225, 0.3377, 0.1296], ["W", 0.823, 0.0044, 0.0624], ["Se", 0.4895, 0.6722, 0.9962], ["Se", 0.4893, 0.6711, 0.1301], ["W", 0.6542, 0.1704, 0.0614], ["Se", 0.3228, 0.8373, 0.9956], ["Se", 0.3218, 0.8372, 0.1303], ["W", 0.8224, 0.5057, 0.0618], ["Se", 0.4875, 0.1705, 0.9949], ["Se", 0.4893, 0.1715, 0.1292], ["W", 0.9884, 0.8367, 0.0627], ["Se", 0.6561, 0.5052, 0.9956], ["Se", 0.6563, 0.5049, 0.1297], ["W", 0.9884, 0.3372, 0.062], ["Se", 0.6555, 0.0029, 0.9951], ["Se", 0.6573, 0.0067, 0.1296], ["O", 0.8701, 0.474, 0.5682], ["N", 0.1429, 0.4471, 0.6858], ["O", 0.2906, 0.7863, 0.4736], ["O", 0.2159, 0.2163, 0.3958], ["Hf", 0.0406, 0.1706, 0.5783], ["Si", 0.4901, 0.7633, 0.3481], ["O", 0.7809, 0.3844, 0.8406], ["O", 0.9819, 0.7234, 0.3911], ["Si", 0.0234, 0.3384, 0.2757], ["O", 0.6758, 0.7818, 0.6411], ["N", 0.6918, 0.1227, 0.4538], ["O", 0.0752, 0.5216, 0.8041], ["O", 0.4392, 0.103, 0.6239], ["O", 0.895, 0.7076, 0.5836], ["O", 0.6983, 0.1317, 0.8082], ["Si", 0.8331, 0.1419, 0.7833], ["N", 0.475, 0.3917, 0.5723], ["O", 0.0374, 0.1446, 0.4942], ["Hf", 0.0868, 0.9179, 0.5946], ["Si", 0.6939, 0.68, 0.6826], ["Si", 0.3874, 0.9545, 0.5955], ["O", 0.2186, 0.5241, 0.4791], ["O", 0.8704, 0.3072, 0.6413], ["Hf", 0.472, 0.0452, 0.3487], ["Hf", 0.546, 0.8425, 0.6036], ["Si", 0.212, 0.5371, 0.345], ["Hf", 0.7018, 0.4959, 0.5614], ["Hf", 0.8401, 0.0863, 0.4801], ["O", 0.2116, 0.2491, 0.8687], ["Hf", 0.0766, 0.0996, 0.8214], ["O", 0.8517, 0.4634, 0.396], ["O", 0.9069, 0.9545, 0.5819], ["N", 0.3645, 0.5116, 0.7925], ["O", 0.7264, 0.3926, 0.2677], ["Si", 0.8064, 0.7661, 0.7922], ["Hf", 0.1708, 0.4383, 0.7683], ["N", 0.2453, 0.9079, 0.5622], ["N", 0.6457, 0.6894, 0.8113], ["O", 0.5862, 0.3666, 0.4255], ["Hf", 0.7405, 0.226, 0.2676], ["O", 0.9399, 0.1607, 0.8295], ["O", 0.9195, 0.2864, 0.7448], ["N", 0.8519, 0.8632, 0.3718], ["Hf", 0.2439, 0.9502, 0.4824], ["Si", 0.1915, 0.6377, 0.4505], ["O", 0.0675, 0.2262, 0.2828], ["O", 0.1865, 0.6379, 0.3848], ["O", 0.471, 0.2649, 0.8346], ["O", 0.154, 0.035, 0.7574], ["Si", 0.3327, 0.2466, 0.5456], ["N", 0.3628, 0.1514, 0.5021], ["O", 0.5004, 0.5151, 0.9003], ["O", 0.5149, 0.551, 0.4556], ["Hf", 0.7039, 0.1833, 0.5949], ["Hf", 0.8326, 0.2659, 0.3998], ["Hf", 0.8424, 0.9676, 0.6719], ["O", 0.0312, 0.9714, 0.6711], ["O", 0.6855, 0.4034, 0.7525], ["O", 0.7329, 0.8928, 0.4938], ["Hf", 0.8342, 0.7994, 0.5235], ["N", 0.3897, 0.2686, 0.6892], ["O", 0.1351, 0.4968, 0.2862], ["O", 0.3555, 0.1255, 0.3379], ["Si", 0.0041, 0.8719, 0.3731], ["O", 0.3717, 0.6108, 0.3346], ["N", 0.43, 0.0132, 0.4306], ["O", 0.9203, 0.3072, 0.2261], ["O", 0.2951, 0.3449, 0.5049], ["O", 0.173, 0.9942, 0.8659], ["Si", 0.2027, 0.5043, 0.6204], ["N", 0.1414, 0.5956, 0.5916], ["O", 0.3697, 0.5554, 0.6168], ["Hf", 0.1737, 0.1604, 0.6939], ["N", 0.7818, 0.5982, 0.4729], ["N", 0.2066, 0.1512, 0.5933], ["O", 0.2085, 0.8144, 0.758], ["O", 0.0341, 0.5993, 0.4711], ["O", 0.036, 0.8845, 0.5071], ["Hf", 0.3922, 0.3834, 0.8458], ["Hf", 0.9381, 0.0653, 0.3282], ["O", 0.7074, 0.0207, 0.6327], ["Si", 0.7339, 0.7298, 0.3355], ["N", 0.0013, 0.1724, 0.6627], ["O", 0.5406, 0.0853, 0.257], ["N", 0.808, 0.7104, 0.278], ["O", 0.8004, 0.021, 0.7417], ["Hf", 0.9097, 0.5185, 0.7834], ["N", 0.8261, 0.7841, 0.7208], ["Si", 0.9122, 0.6021, 0.4349], ["O", 0.9075, 0.6894, 0.7963], ["Hf", 0.1526, 0.3109, 0.4461], ["O", 0.456, 0.8726, 0.3226], ["N", 0.4806, 0.0923, 0.734], ["N", 0.0773, 0.9963, 0.3229], ["N", 0.6752, 0.5329, 0.6524], ["O", 0.9042, 0.2968, 0.3229], ["N", 0.6645, 0.5748, 0.3659], ["O", 0.5415, 0.604, 0.7114], ["O", 0.6461, 0.2911, 0.5402], ["N", 0.5317, 0.9943, 0.5549], ["O", 0.4721, 0.7401, 0.532], ["N", 0.1285, 0.3704, 0.5774], ["Hf", 0.9996, 0.6241, 0.6264], ["N", 0.6567, 0.2176, 0.3506], ["Hf", 0.0545, 0.8382, 0.7286], ["Hf", 0.5459, 0.1995, 0.4703], ["O", 0.7728, 0.0405, 0.2837], ["O", 0.9178, 0.9078, 0.8194], ["Si", 0.6332, 0.5309, 0.4319], ["O", 0.5162, 0.7943, 0.4118], ["N", 0.1098, 0.8087, 0.6567], ["N", 0.9031, 0.5325, 0.6988], ["O", 0.1477, 0.2497, 0.7608], ["O", 0.971, 0.3321, 0.4625], ["Si", 0.9786, 0.303, 0.6808], ["O", 0.8577, 0.1945, 0.5498], ["Hf", 0.3885, 0.8787, 0.7277], ["Si", 0.7344, 0.4428, 0.6895], ["N", 0.4008, 0.8532, 0.6456], ["O", 0.9162, 0.1373, 0.3993], ["Si", 0.5096, 0.6557, 0.7741], ["Hf", 0.0154, 0.4355, 0.5373], ["Hf", 0.6939, 0.416, 0.3426], ["O", 0.6425, 0.2915, 0.6599], ["O", 0.1515, 0.3999, 0.3774], ["Si", 0.4759, 0.1829, 0.6809], ["Hf", 0.4405, 0.5482, 0.527], ["O", 0.471, 0.7735, 0.7576], ["O", 0.6451, 0.6407, 0.5494], ["Hf", 0.5952, 0.2286, 0.7955], ["Hf", 0.5109, 0.9001, 0.4737], ["O", 0.1491, 0.9648, 0.41], ["Si", 0.2139, 0.0946, 0.3635], ["O", 0.6217, 0.7734, 0.318], ["Hf", 0.4568, 0.444, 0.6497], ["H", 0.5004, 0.0026, 0.2365], ["H", 0.7526, 0.645, 0.2484], ["H", 0.8908, 0.7899, 0.2617], ["H", 0.6971, 0.9484, 0.284], ["H", 0.1777, 0.9965, 0.9054], ["H", 0.5694, 0.596, 0.8809], ["H", 0.8162, 0.3522, 0.8687], ["H", 0.1448, 0.9034, 0.8543]]}, "structure_after_r2scan": {"lattice_angstrom": [[11.424, 0.0, 0.0], [-5.712, 9.894, 0.0], [0.0, 0.0, 24.756]], "sites_fractional": [["W", 0.2082, 0.7934, 0.0699], ["Se", 0.8759, 0.4618, 0.0017], ["Se", 0.877, 0.4623, 0.1369], ["W", 0.377, 0.1277, 0.0699], ["Se", 0.0422, 0.7943, 0.0025], ["Se", 0.0414, 0.7941, 0.1375], ["W", 0.2117, 0.2962, 0.0685], ["Se", 0.8758, 0.9618, 0.0026], ["Se", 0.8768, 0.9622, 0.1376], ["W", 0.3761, 0.6287, 0.0696], ["Se", 0.0434, 0.295, 0.0013], ["Se", 0.0482, 0.2964, 0.1355], ["W", 0.5424, 0.9607, 0.0699], ["Se", 0.2092, 0.6281, 0.0019], ["Se", 0.2084, 0.6264, 0.1373], ["W", 0.5427, 0.4619, 0.0691], ["Se", 0.2108, 0.1277, 0.0027], ["Se", 0.2102, 0.1293, 0.1369], ["W", 0.7095, 0.7952, 0.0701], ["Se", 0.3769, 0.464, 0.0018], ["Se", 0.3763, 0.462, 0.1369], ["W", 0.878, 0.1296, 0.0699], ["Se", 0.5435, 0.7951, 0.0022], ["Se", 0.5423, 0.7942, 0.1376], ["W", 0.7096, 0.2961, 0.0697], ["Se", 0.3756, 0.9601, 0.0024], ["Se", 0.3746, 0.9597, 0.1372], ["W", 0.8753, 0.6279, 0.0696], ["Se", 0.5424, 0.2946, 0.0021], ["Se", 0.5427, 0.2955, 0.1371], ["W", 0.0426, 0.9612, 0.07], ["Se", 0.7095, 0.6294, 0.002], ["Se", 0.7088, 0.6277, 0.1371], ["W", 0.0427, 0.4611, 0.0692], ["Se", 0.7101, 0.1283, 0.0028], ["Se", 0.7095, 0.1288, 0.1372], ["O", 0.8531, 0.4547, 0.5671], ["N", 0.1341, 0.4107, 0.6811], ["O", 0.2752, 0.7507, 0.4739], ["O", 0.2108, 0.2023, 0.3904], ["Hf", 0.0309, 0.1374, 0.5733], ["Si", 0.4673, 0.7221, 0.3482], ["O", 0.7694, 0.3462, 0.8361], ["O", 0.9807, 0.704, 0.3966], ["Si", 0.9986, 0.3109, 0.2733], ["O", 0.6645, 0.7458, 0.637], ["N", 0.678, 0.0848, 0.4498], ["O", 0.0663, 0.4869, 0.7981], ["O", 0.439, 0.0702, 0.6191], ["O", 0.882, 0.686, 0.5854], ["O", 0.6845, 0.0913, 0.8045], ["Si", 0.8203, 0.1064, 0.7783], ["N", 0.4611, 0.3566, 0.568], ["O", 0.023, 0.1116, 0.4893], ["Hf", 0.0716, 0.8838, 0.595], ["Si", 0.6842, 0.6436, 0.6778], ["Si", 0.3724, 0.9143, 0.5937], ["O", 0.2285, 0.4956, 0.4708], ["O", 0.8717, 0.283, 0.6286], ["Hf", 0.4523, 0.0067, 0.347], ["Hf", 0.5313, 0.8013, 0.6005], ["Si", 0.1898, 0.503, 0.3436], ["Hf", 0.682, 0.4595, 0.5567], ["Hf", 0.8241, 0.0463, 0.4746], ["O", 0.2112, 0.2283, 0.8631], ["Hf", 0.0715, 0.075, 0.8176], ["O", 0.8408, 0.4362, 0.3937], ["O", 0.8955, 0.9242, 0.5811], ["N", 0.3608, 0.4806, 0.7891], ["O", 0.7046, 0.3626, 0.2674], ["Si", 0.8006, 0.7284, 0.7856], ["Hf", 0.1685, 0.4108, 0.7633], ["N", 0.2289, 0.8733, 0.5625], ["N", 0.6426, 0.659, 0.8073], ["O", 0.5734, 0.3388, 0.4236], ["Hf", 0.7156, 0.1944, 0.2654], ["O", 0.9297, 0.128, 0.824], ["O", 0.8965, 0.2481, 0.7376], ["N", 0.8372, 0.8365, 0.384], ["Hf", 0.2289, 0.9125, 0.482], ["Si", 0.181, 0.6021, 0.4497], ["O", 0.0369, 0.1928, 0.2784], ["O", 0.1725, 0.6091, 0.3837], ["O", 0.4534, 0.2185, 0.8291], ["O", 0.1641, 0.0193, 0.7557], ["Si", 0.3212, 0.2109, 0.5421], ["N", 0.3529, 0.1142, 0.5002], ["O", 0.513, 0.4667, 0.8984], ["O", 0.5054, 0.5214, 0.4516], ["Hf", 0.6779, 0.1364, 0.5924], ["Hf", 0.8239, 0.2372, 0.3979], ["Hf", 0.831, 0.9334, 0.6681], ["O", 0.0228, 0.9437, 0.6727], ["O", 0.6722, 0.3644, 0.7481], ["O", 0.7121, 0.8591, 0.4973], ["Hf", 0.8186, 0.7661, 0.5236], ["N", 0.3825, 0.237, 0.6834], ["O", 0.1165, 0.4673, 0.284], ["O", 0.3398, 0.0923, 0.3389], ["Si", 0.9918, 0.8503, 0.3816], ["O", 0.3499, 0.568, 0.3351], ["N", 0.4141, 0.9749, 0.4292], ["O", 0.8956, 0.2862, 0.224], ["O", 0.281, 0.3041, 0.5005], ["O", 0.0963, 0.9666, 0.8859], ["Si", 0.1891, 0.4697, 0.6151], ["N", 0.1169, 0.5539, 0.5893], ["O", 0.3574, 0.5238, 0.6125], ["Hf", 0.1658, 0.1329, 0.6902], ["N", 0.7709, 0.5655, 0.4726], ["N", 0.195, 0.1182, 0.5909], ["O", 0.2038, 0.7855, 0.7564], ["O", 0.0221, 0.5587, 0.4703], ["O", 0.0204, 0.8489, 0.507], ["Hf", 0.3945, 0.353, 0.8413], ["Hf", 0.9186, 0.0266, 0.3224], ["O", 0.691, 0.9838, 0.6316], ["Si", 0.7283, 0.716, 0.3399], ["N", 0.9881, 0.1389, 0.6577], ["O", 0.5134, 0.0583, 0.2577], ["N", 0.8152, 0.767, 0.2778], ["O", 0.7889, 0.9832, 0.7383], ["Hf", 0.8979, 0.4775, 0.7781], ["N", 0.8163, 0.7457, 0.7151], ["Si", 0.904, 0.5704, 0.4349], ["O", 0.8956, 0.6477, 0.7911], ["Hf", 0.1371, 0.2821, 0.4438], ["O", 0.4318, 0.8306, 0.3228], ["N", 0.4735, 0.059, 0.7288], ["N", 0.0608, 0.9622, 0.3271], ["N", 0.6618, 0.4946, 0.6482], ["O", 0.8796, 0.2733, 0.3196], ["N", 0.6707, 0.5544, 0.3639], ["O", 0.5327, 0.5705, 0.7077], ["O", 0.639, 0.2562, 0.5347], ["N", 0.5157, 0.9534, 0.5528], ["O", 0.4535, 0.7021, 0.5292], ["N", 0.1174, 0.3374, 0.5709], ["Hf", 0.9867, 0.5969, 0.6258], ["N", 0.6375, 0.1812, 0.351], ["Hf", 0.0516, 0.8178, 0.7317], ["Hf", 0.5333, 0.1662, 0.4655], ["O", 0.7468, 0.0093, 0.2846], ["O", 0.9286, 0.8735, 0.8054], ["Si", 0.6271, 0.5053, 0.4293], ["O", 0.4947, 0.7517, 0.4117], ["N", 0.098, 0.779, 0.6585], ["N", 0.8902, 0.4912, 0.6947], ["O", 0.1364, 0.2224, 0.7556], ["O", 0.9546, 0.2982, 0.4639], ["Si", 0.966, 0.2702, 0.6749], ["O", 0.8354, 0.1489, 0.5456], ["Hf", 0.381, 0.8454, 0.7253], ["Si", 0.723, 0.4059, 0.6851], ["N", 0.3861, 0.8138, 0.6434], ["O", 0.9044, 0.1089, 0.393], ["Si", 0.5055, 0.6249, 0.7707], ["Hf", 0.9716, 0.3791, 0.5427], ["Hf", 0.6723, 0.3783, 0.3425], ["O", 0.636, 0.255, 0.6554], ["O", 0.1146, 0.3648, 0.3758], ["Si", 0.4672, 0.1495, 0.6765], ["Hf", 0.4196, 0.5117, 0.5209], ["O", 0.4645, 0.7406, 0.7545], ["O", 0.6283, 0.6057, 0.5468], ["Hf", 0.5851, 0.1912, 0.7915], ["Hf", 0.4979, 0.8651, 0.4718], ["O", 0.1371, 0.9528, 0.4156], ["Si", 0.2011, 0.0707, 0.3638], ["O", 0.6027, 0.7371, 0.3203], ["Hf", 0.4454, 0.4122, 0.6452], ["H", 0.4596, 0.9954, 0.2287], ["H", 0.7605, 0.7155, 0.2453], ["H", 0.9083, 0.7785, 0.2757], ["H", 0.676, 0.9149, 0.2826], ["H", 0.1506, 0.0144, 0.9178], ["H", 0.5789, 0.5559, 0.8835], ["H", 0.8039, 0.3172, 0.8655], ["H", 0.0438, 0.8683, 0.8919]]}, "definitions": "The barrier for holes is the channel's valence edge less the insulator's, and that for electrons is the insulator's conduction edge less the channel's. By our own rule, the glass's valence edge passes over one filled level for every 20 anions, which in oxides usually puts it 0.2 to 0.7 eV under the highest, and with nitrogen can put it further. Its conduction edge passes over up to as many empty levels that are spread over fewer than ten atoms.", "run_times": ["r²SCAN and HSE06 on the channel in our DFT code, 2 runs (3 to 12 atoms): 24 to 45 s each on 16 vCPUs (AMD EPYC, Intel Xeon).", "melt, quench and vibrations of the glass with PET-MAD, 6 runs (110 atoms): 1,594 to 2,235 s each on 4 vCPUs (AMD EPYC).", "r²SCAN relaxation of the glass in our DFT code, 6 runs (110 atoms): 132 to 493 s each on 16 vCPUs (AMD EPYC, Intel Xeon).", "levels of the glass in our DFT code, once with HSE06 and twice with dielectric-dependent PBE0, 6 runs (110 atoms): 408 to 631 s each on 16 vCPUs (AMD EPYC, Intel Xeon).", "melt and quench of the film with PET-MAD, 16 runs (143 atoms): 850 to 3,036 s each on 4 vCPUs (AMD EPYC, Intel Xeon).", "relaxation of the sheet on the film with PET-MAD and D3, 16 runs (179 atoms): 401 to 699 s each on 4 vCPUs (AMD EPYC).", "r²SCAN+rVV10 relaxation of the stack in our DFT code, 16 runs (179 atoms): 106 to 358 s each on 16 vCPUs (AMD EPYC, Intel Xeon)."]}